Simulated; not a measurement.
{"formula": "Al2O3", "space_group": "R-3c", "property": "the elastic constants, and the bulk, shear and Young's moduli", "method": {"name": "small strains, starting from the crystal as relaxed in BLYP", "program": "our DFT code", "run_in": "BLYP", "as_run": ["Our DFT code strained the relaxed crystal, in BLYP."], "in_general": "The cell is strained slightly along each independent direction, its atoms are relaxed, and the elastic constants are read from the stresses, in the ground state's own method and magnetic order. The moduli are Hill's means for a dense polycrystal at 0 K. They say how a perfect crystal gives at first, and nothing of when it yields or breaks. Our DFT code, VASP or ABINIT gives the forces and stresses, and our own scripts fit the constants to them. Outside our DFT code they also relax the atoms, and they correct VASP's stress for its cutoff."}, "notes": ["Our DFT code strained the relaxed crystal, in BLYP."], "values": {"bulk_modulus_in_GPa": 223, "shear_modulus_in_GPa": 140, "Young's_modulus_in_GPa": 347}, "structure": {"cell": {"a": 4.833, "c": 13.203}, "sites": [["Al", "12c", 0, 0, 0.1475], ["O", "18e", 0.3064, 0, 0.25]], "relaxed_in": "BLYP", "starting_structure": "a measured one from the Crystallography Open Database"}, "notes_on_the_results": {"notes": ["Elastic constants in GPa (atoms relaxed under strains of about 1%, x along a and y in the plane of a and b): C₁₁ = 439, C₁₂ = 145, C₁₃ = 97.4, C₃₃ = 449, C₄₄ = 120, C₁₄ = 23.7.", "A polycrystal, by Hill's mean: bulk modulus 223 GPa, shear modulus 140 GPa, Young's modulus 347 GPa, Poisson's ratio 0.24."]}, "run_times": {"this_calculation": ["Our DFT code, BLYP relaxation in a fixed cell for the elastic constants, 4 runs (10 atoms, 6×6×6 k-mesh, 5 steps): 34 to 35 s each on 4 vCPUs (Intel Xeon), summing to 2.3 min."]}}